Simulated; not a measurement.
{"formula": "Mn2CrO5", "space_group": "P-1", "property": "surface energy and work function", "of": {"face": "(-3 2 2)", "termination": "Mn2CrO5, with Mn2CrO5 at 1.43 Å beneath it as cut"}, "method": {"name": "r²SCAN on a slab", "program": "dft", "known_error": "In our r²SCAN tests on four faces of Fe and Ni, work functions were 0.25 to 1.0 eV too low, and Fe's mean surface energy matched measurement; other magnets' are untested."}, "notes": ["The surface stress is rough: in our test on one face of a metal, it went from 0.8 to 1.9 N/m with the mesh and the thickness.", "The moments are sizes, for each element's outermost atoms, however deep those lie. Each is within a sphere whose radius is about 0.4 of its atom's shortest bond, so a change in that bond at the face changes the value by that alone.", "The cut breaks 14.5 Mn–O (1.82 to 2.12 Å) and 7.3 Cr–O (1.93 to 2.06 Å) bonds per nm², for the two new faces together.", "In r²SCAN+U (U = 1.7 eV on Mn and 1 eV on Cr) the crystal has a gap of 0.44 eV. Here it's relaxed and cut without the U, which our slabs keep only for closed shells, or for magnets with a clear gap. The slab's d or f electrons may still have settled in other orbitals than the crystal's, which isn't checked directly.", "The slab's atoms weren't shaken in DFT, so any distortion that orders the orbitals at the face may have been missed. In our tests with a U on six faces whose ions have a choice of orbitals, shaking lowered two surface energies, by 12 and 23%.", "The slab is bare and stoichiometric. A learned potential (PET-OMat) chose its cut and starting positions, from which r²SCAN relaxed it. A reconstruction may have been missed, and no other thickness was tried.", "The remaining notes are on the crystal's structure and ground state.", "r²SCAN can choose the wrong magnetic order, or give one to a crystal that really has none."], "caution": "Some of these results are doubtful; see the notes after them.", "structure": {"cell": {"a": 4.952, "b": 5.368, "c": 7.136, "alpha": 108.9, "beta": 91.69, "gamma": 116.31}, "sites": [["Mn", "2i", 0.3713, 0.7307, 0.2843], ["Mn", "2i", 0.378, 0.7674, 0.7896], ["Cr", "1a", 0, 0, 0], ["Cr", "1b", 0, 0, 0.5], ["O", "2i", 0.0135, 0.3746, 0.1603], ["O", "2i", 0.1977, 0.9928, 0.2495], ["O", "2i", 0.2701, 0.8583, 0.5741], ["O", "2i", 0.3477, 0.4012, 0.6573], ["O", "2i", 0.4243, 0.1702, 0.9578]], "relaxed_in": "r²SCAN", "starting_structure": "a calculated one from the Open Quantum Materials Database", "slab": {"atoms": 128, "thickness_A": 11.4, "surface_cell": {"a": 10.23, "b": 10.78, "gamma": 91.2}}}, "values": {"surface_energy_J_per_m2": 1.74, "work_function_eV": null, "tensile_surface_stress_averaged_over_directions_N_per_m": -0.3, "outer_atoms_move_out_from_slab_middle_A": {"O": {"least": -0.09, "greatest": 0.47}, "Mn": {"least": -0.32, "greatest": -0.15}, "Cr": -0.29}, "moment_within_spheres_of_topmost_atoms_μB": {"Mn": 3.11, "Cr": {"least": 0.81, "greatest": 1.57}}, "their_moment_within_spheres_in_the_crystal_μB": {"Mn": 3.13, "Cr": 2.34}}, "ground_state": {"method": "r²SCAN", "program": "dft", "energy_above_hull_meV_per_atom": 34, "magnetic_order": "ferrimagnetic", "kind_of_order_is_decided_in_this_method": false}, "notes_on_the_results": {"notes": ["The crystal has next to no gap, but the slab has one of 0.37 eV, and its Fermi level is taken at the middle of that. So its levels are unreliable, and aren't given as values.", "The slab was started in the crystal's magnetic order, and no other was tried at the face. Some Cr atoms near a face lost over 1.5 μB. That may be real, but the run may also have settled in a higher state, which would make its values false.", "The remaining notes are on the crystal's structure and ground state.", "The crystal's relaxation began in space group C2/c with 16 atoms in the primitive cell, and didn't keep that symmetry.", "Against the structure on which the magnetic orders were first compared, the lowest one's relaxation strains the crystal by up to 1.8% and shifts atoms by up to 0.11 Å.", "Without a U, the gap in r²SCAN of a compound with moments on an open d shell can be several times too narrow."]}, "run_times": {"this_property": ["The learned potential PET-OMat, first guess at the structure, which DFT may not use (16 atoms): 6 s on 4 vCPUs (AMD EPYC).", "The learned potential PET-OMat, screening and relaxations of candidate slabs, 8 runs: from 7 s (at most 96 atoms) to 5.8 min (at most 96 atoms, 15 faces) on 16 vCPUs, summing to 15 min.", "r²SCAN relaxation in a fixed cell, 3 runs (spin-polarised, cell with vacuum): from 18 min to 25 min (both of those: 128 atoms, 16 k-points, 10 steps) on 16 vCPUs (Intel Xeon), summing to 65 min.", "r²SCAN single point, 6 runs (spin-polarised): from 4.2 min (16 atoms, 1,692 k-points) to 17 min (112 atoms, 42 k-points, cell with vacuum) on 16 vCPUs (Intel Xeon), summing to 57 min.", "r²SCAN single point with band energies, 3 runs (spin-polarised, cell with vacuum): from 9.8 min (112 atoms, 42 k-points, bands at 17 k-points) to 25 min (128 atoms, 36 k-points, bands at 14 k-points) on 16 vCPUs (Intel Xeon), summing to 54 min.", "Together these used 51 vCPU-hours.", "These runs were for 3 cuts of its faces together."]}}